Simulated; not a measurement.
{"material": "P-3m1 TiTe₂(0001) on I4/m Ti₄O₅(101)", "family": "joints between two conductors", "design": {"substrate": "Ti4O5", "film": "TiTe2", "fit": 1}, "method": "One abrupt interface between two stoichiometric slabs in vacuum, at 0 K, with the film strained to the substrate. Each crystal was relaxed beforehand in r²SCAN+rVV10 in VASP. The learned potential PET-MAD ranked its faces and endings, and with D3 chose the arrangement, and but for a ferromagnet set the film's thinning and inner displacements and each slab's far face, which DFT holds as they are. r²SCAN+rVV10 in our DFT code (PAW, 480 eV, dipole correction) relaxed up to 6 Å on each side of the interface, and the same atoms of each slab alone, for up to three pairs of endings. The values are those of the pair with the highest work of separation less what its two cuts cost in the potential.", "check_against_measurements": {"summary": "The works were compared with published values for 30 pairs. The 6 pairs of solid elements, whose values rest on estimated surface energies, were 0.27 J/m² off (root mean square), but the 24 of a metal on a carbide, nitride or boride, mostly measured as liquid drops and then raised by 28% (the median by which the solid metals' calculated surface energies exceed their liquids' measured surface tensions), were 1.3 J/m² too high on average, and their differences hardly beat predicting none (1.15 against 1.26 J/m²). The work functions of 41 faces, nearly all of elements, were 0.31 eV off, and 0.11 eV too low on average. Works between other compounds, and the distance, are unchecked. About a fifth of the library was added after this comparison: most of its magnets, ordered alloys and semimetals, every crystal of over 24 atoms, and those with Pr, Nd or a noble gas.", "properties": {"work of separation": {"bar": "missed, with an error in a change of 1.18 J/m², against a bar of 0.45 and 1.44 for predicting no change", "least_change_taken_as_resolved": "1.45 J/m²"}, "contact potential": {"bar": "missed, with an error in a change of 0.41 eV, against a bar of 0.30 and 0.82 for predicting no change", "least_change_taken_as_resolved": "0.45 eV"}}}, "known_limit": "Where a line on other endings gives only their values, their warnings weren't printed. Such an ending may have a field, charge in its bands, next to no gap or rearranged atoms, as about half of those in a test of junctions did.", "warnings": ["Nothing tests whether the two crystals would react, or whether this interface could be grown. Other faces, endings or oxygen contents can give very different values."], "substrate": {"formula": "Ti4O5", "space_group": "I4/m", "lattice_lengths_A": [6.59, 6.59, 4.143], "face": "(101)", "cells_in_the_ending": 1, "outer_planes_before_relaxing": "Ti, TiO at 0.5 Å, O at 1.0 Å, TiO at 1.5 Å", "bare_work_function_eV": 3.41}, "film": {"formula": "TiTe2", "space_group": "P-3m1", "lattice_lengths_A": [3.782, 3.782, 6.66], "face": "(0001)", "cells_in_the_ending": 1, "outer_planes_before_relaxing": "Te, Ti at 1.7 Å", "bare_work_function_eV": 5.06}, "fit": "4 cells of TiTe₂(0001) on 2 of Ti₄O₅(101), with [1-100] along [010], in 51.3 Å² and 96 atoms; the film is strained by +2.9% and +0.6% in the plane and −1.8% along its normal", "values": {"work_of_separation_J_per_m2": 1.87, "shortest_distance_across_A": 2.67, "contact_potential_eV": 1.65}, "standard_errors": {}, "definitions": {"work_of_separation_J_per_m2": "The energy to part the interface into two relaxed slabs, with the film still strained.", "shortest_distance_across_A": "The shortest distance between an atom of the substrate and one of the film.", "contact_potential_eV": "The film's work function less the substrate's, on the bare faces that join."}, "search": ["the learned potential PET-MAD, with D3's dispersion, relaxed 48 placings of 3 pairs of endings, and has a work of separation of 2.12 J/m² for this one", "Ti₄O₅ ends, before relaxing and in one cell of its face, in Ti, TiO at 0.5 Å, O at 1.0 Å, TiO at 1.5 Å", "TiTe₂ ends, before relaxing and in one cell of its face, in Te, Ti at 1.7 Å"], "other_endings": ["in the same DFT with Ti₄O₅ ending in O, Ti at 0.4 Å, TiO at 0.9 Å, O at 1.4 Å, which ranks 0.62 J/m² behind: contact potential +1.97 eV and work of separation 1.17 J/m²"], "bonding": "shortest distance across 2.67 Å (Te–Ti, the film's atom first); contacts within 1.17 times their covalent radii and 0.7 Å of both atoms' shortest: Te–Ti 19.5 per nm² at 2.67–3.35 Å", "structure": {"cell_A": [[-4.258, 5.03, 0.0], [-5.941, -5.03, 0.0], [0.0, 0.0, 38.4]], "symbols": "O O Ti O Ti O Ti O Ti O O Ti O Ti O Ti O Ti O O Ti O Ti O Ti O Ti O O Ti O Ti O Ti O Ti O O Ti O Ti O Ti O Ti O O Ti O Ti O Ti O Ti O O Ti O Ti O Ti O Ti O O Ti O Ti O Ti O Ti Te Ti Te Te Ti Te Te Ti Te Te Ti Te Te Ti Te Te Ti Te Te Ti Te Te Ti Te", "substrate_atoms": 72, "positions_from_the_learned_potential_A": [[-1.64, 1.22, 6.72], [-8.35, -1.25, 7.38], [-6.79, -2.49, 7.71], [-4.2, 1.57, 7.98], [-2.61, 0.36, 7.99], [-5.98, -0.81, 8.51], [-3.45, 3.25, 9.05], [-1.75, 1.88, 9.28], [-5.95, -4.39, 9.6], [-8.36, -0.26, 9.95], [-4.27, 2.28, 10.67], [-2.47, 1.23, 11.13], [-0.8, 0.09, 11.43], [-3.39, 3.93, 11.59], [-7.68, -2.18, 12.06], [-6.0, -3.22, 12.45], [-3.51, 0.56, 12.73], [-6.93, -0.61, 13.06], [-4.28, 3.37, 13.5], [-0.87, 0.91, 14.14], [-9.26, -0.14, 14.58], [-7.65, -1.41, 14.82], [-5.95, -2.55, 15.14], [-3.46, 1.47, 15.55], [-1.88, 0.34, 15.84], [-4.4, 4.18, 16.2], [-2.69, 3.06, 16.55], [-6.91, -3.12, 16.92], [-7.64, -0.51, 17.65], [-5.82, -1.59, 17.95], [-3.38, 2.26, 18.33], [-1.71, 1.1, 18.82], [-5.16, -0.02, 18.9], [-8.55, -1.12, 19.49], [-6.79, -2.25, 19.51], [-4.34, 1.43, 19.89], [-6.74, 1.22, 6.72], [-3.25, -1.25, 7.38], [-5.95, 2.54, 7.71], [-5.05, -3.46, 7.98], [-7.71, 0.36, 7.99], [-5.14, 4.22, 8.51], [-4.3, -1.78, 9.05], [-6.85, 1.88, 9.28], [-5.11, 0.64, 9.6], [-3.26, -0.26, 9.95], [-5.11, -2.75, 10.67], [-7.57, 1.23, 11.13], [-5.9, 0.09, 11.43], [-4.23, -1.1, 11.59], [-6.83, 2.85, 12.06], [-5.16, 1.81, 12.45], [-8.61, 0.56, 12.73], [-1.83, -0.61, 13.06], [-5.12, -1.66, 13.5], [-5.97, 0.91, 14.14], [-4.16, -0.14, 14.58], [-2.53, -1.39, 14.83], [-5.11, 2.47, 15.15], [-4.31, -3.56, 15.53], [-7.0, 0.33, 15.84], [-5.25, -0.83, 16.16], [-3.54, -1.98, 16.53], [-6.09, 1.92, 16.9], [-2.49, -0.46, 17.58], [-4.97, 3.51, 18.06], [-4.29, -2.85, 18.28], [-6.97, 1.06, 18.8], [-0.02, 0.01, 19.1], [-3.41, -1.17, 19.22], [-6.0, 2.65, 19.5], [-5.16, -3.4, 20.11], [-6.91, 2.32, 31.68], [-1.88, -0.62, 30.0], [-4.7, 2.72, 28.32], [-6.99, 2.19, 25.18], [-1.94, -0.7, 23.74], [-4.52, 2.94, 22.09], [-9.88, -0.2, 31.68], [-4.85, -3.14, 30.0], [-7.67, 0.21, 28.32], [-9.83, -0.23, 25.2], [-4.97, -3.23, 23.44], [-7.52, 0.29, 21.64], [-6.27, -1.45, 31.68], [-5.5, 0.63, 30.0], [-4.06, -1.05, 28.32], [-6.13, -1.43, 25.2], [-5.4, 0.68, 23.53], [-4.07, -1.1, 21.82], [-3.3, 1.06, 31.68], [-8.47, -1.88, 30.0], [-7.03, -3.57, 28.32], [-3.29, 1.06, 25.31], [-8.27, -1.96, 23.69], [-1.35, 1.25, 21.9]], "relaxed_positions_A": [[-1.64, 1.22, 6.72], [-8.35, -1.25, 7.38], [-6.79, -2.49, 7.71], [-4.2, 1.57, 7.98], [-2.61, 0.36, 7.99], [-5.98, -0.81, 8.51], [-3.45, 3.25, 9.05], [-1.75, 1.88, 9.28], [-5.95, -4.39, 9.6], [-8.36, -0.26, 9.95], [-4.27, 2.28, 10.67], [-2.47, 1.23, 11.13], [-0.8, 0.09, 11.43], [-3.39, 3.93, 11.59], [-7.68, -2.18, 12.06], [-6.0, -3.22, 12.45], [-3.51, 0.56, 12.73], [-6.93, -0.61, 13.06], [-4.28, 3.37, 13.5], [-0.87, 0.91, 14.14], [-9.26, -0.14, 14.58], [-7.58, -1.35, 14.93], [-5.92, -2.63, 15.19], [-3.4, 1.43, 15.6], [-1.73, 0.38, 15.88], [-4.32, 4.14, 16.22], [-2.64, 2.99, 16.67], [-6.83, -3.13, 17.01], [-7.59, -0.52, 17.68], [-5.76, -1.6, 18.03], [-3.33, 2.21, 18.41], [-1.66, 1.04, 18.88], [-5.1, -0.03, 18.95], [-8.52, -1.14, 19.53], [-6.76, -2.31, 19.55], [-4.3, 1.38, 19.99], [-6.74, 1.22, 6.72], [-3.25, -1.25, 7.38], [-5.95, 2.54, 7.71], [-5.05, -3.46, 7.98], [-7.71, 0.36, 7.99], [-5.14, 4.22, 8.51], [-4.3, -1.78, 9.05], [-6.85, 1.88, 9.28], [-5.11, 0.64, 9.6], [-3.26, -0.26, 9.95], [-5.11, -2.75, 10.67], [-7.57, 1.23, 11.13], [-5.9, 0.09, 11.43], [-4.23, -1.1, 11.59], [-6.83, 2.85, 12.06], [-5.16, 1.81, 12.45], [-8.61, 0.56, 12.73], [-1.83, -0.61, 13.06], [-5.12, -1.66, 13.5], [-5.97, 0.91, 14.14], [-4.16, -0.14, 14.58], [-2.47, -1.34, 14.91], [-5.08, 2.4, 15.21], [-4.23, -3.6, 15.56], [-6.84, 0.38, 15.89], [-5.17, -0.89, 16.19], [-3.48, -2.04, 16.62], [-6.0, 1.92, 17.0], [-2.44, -0.49, 17.62], [-4.91, 3.51, 18.11], [-4.22, -2.89, 18.33], [-6.89, 1.04, 18.87], [0.05, 0.01, 19.17], [-3.41, -1.15, 19.28], [-5.94, 2.65, 19.52], [-5.1, -3.39, 20.15], [-6.74, 2.32, 31.93], [-1.71, -0.62, 30.25], [-4.53, 2.72, 28.58], [-6.78, 2.24, 25.35], [-1.58, -0.76, 23.83], [-4.2, 3.02, 22.09], [-9.71, -0.2, 31.93], [-4.68, -3.14, 30.25], [-7.5, 0.21, 28.58], [-9.6, -0.21, 25.39], [-4.67, -3.17, 23.66], [-7.36, 0.36, 21.63], [-6.1, -1.45, 31.93], [-5.32, 0.63, 30.25], [-3.89, -1.05, 28.58], [-5.94, -1.35, 25.25], [-5.29, 0.86, 23.55], [-3.86, -1.03, 21.93], [-3.13, 1.06, 31.93], [-8.29, -1.88, 30.25], [-6.86, -3.57, 28.58], [-3.15, 0.96, 25.4], [-8.16, -2.07, 23.95], [-1.03, 1.31, 22.16]], "largest_force_eV_per_A": 0.046}, "run_times": ["structure search with the learned potential PET-MAD and D3 (96 atoms): 261 s on 16 vCPUs (AMD EPYC).", "r²SCAN+rVV10 relaxation of a slab in our DFT code, 6 runs (24 to 96 atoms): 24 to 1,455 s each on 16 vCPUs (AMD EPYC, Intel Xeon).", "r²SCAN+rVV10 single point of a slab in our DFT code, 5 runs (24 to 96 atoms): 21 to 121 s each on 16 vCPUs (AMD EPYC)."]}